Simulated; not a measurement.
{"formula": "Ba3MgSn2O9", "space_group": "P-3m1", "property": "magnetic ground state among collinear orders", "method": {"name": "r²SCAN", "program": "dft", "known_error": "On oxides and halides that come out as metals without a U in our tests, it told rightly whether a magnet has a net moment or is an antiferromagnet in 25 of 44, and gave moments to 32 of 38 that have no magnetic order. Its competing phases and elements may have used any of our builds. Put on one zero, their energies agreed within 0.13 meV per atom in nine of ten, but about one magnetic run in fifty ended in another state."}, "notes": ["The moments are spins alone, and a site's is that within a sphere whose radius is about 0.4 of its atom's shortest bond.", "A label such as O1 counts that element's sites, in the structure's order.", "The values with spin–orbit coupling rest on a further run, with no atom moved and the spins started along c. All the others leave it out.", "r²SCAN can give a metal moments that are too large, or that the real one lacks, and can choose the wrong order."], "caution": "Some of these results are doubtful; see the notes after them.", "structure": {"cell": {"a": 5.816, "c": 7.243}, "sites": [["Ba", "1a", 0, 0, 0], ["Ba", "2d", "1/3", "2/3", 0.3402], ["Mg", "1b", 0, 0, 0.5], ["Sn", "2d", "1/3", "2/3", 0.835], ["O", "3e", 0.5, 0, 0], ["O", "6i", 0.168, 0.832, 0.669]], "relaxed_in": "r²SCAN", "starting_structure": "a calculated one from the Alexandria database"}, "values": {"magnetic_order": "ferromagnetic", "kind_of_order_is_decided_in_this_method": false, "net_moment_μB_per_formula_unit": 2.0, "magnetisation_T": 0.11, "site_moments_μB": {"O1": 0.07, "O2": 0.29}, "spin_polarisation_at_fermi_level_percent": -100, "whole_band_gap_of_the_insulating_spin_eV": 3.65, "with_spin_orbit": {"sizes_of_spin_moments_μB": {"O": {"from": 0.07, "to": 0.29}}, "net_spin_moment_μB_per_formula_unit": 2.0}, "without_it_on_the_same_k_points": {"sizes_of_spin_moments_μB": {"O": {"from": 0.07, "to": 0.29}}, "net_spin_moment_μB_per_formula_unit": 2.0}, "list_of_orders": [{"order": "parallel spins", "energy_meV_per_magnetic_atom": 0}, {"order": "spins opposed in none of the O2–O2 pairs at 2.93 Å, none at 2.98 Å, none at 4.14 Å and all at 5.08 Å", "energy_meV_per_magnetic_atom": 1.9}, {"order": "spins opposed in none of the O2–O2 pairs at 2.93 Å, all at 2.98 Å, all at 4.14 Å and none at 5.08 Å", "energy_meV_per_magnetic_atom": 8.1}, {"order": "spins opposed in none of the O2–O2 pairs at 2.93 Å, all at 2.98 Å, all at 4.14 Å and all at 5.08 Å", "energy_meV_per_magnetic_atom": 10.6}]}, "ground_state": {"method": "r²SCAN", "program": "dft", "energy_above_hull_meV_per_atom": 110}, "notes_on_the_results": {"notes": ["By their coarse meshes of k-points, the list's energies can be several meV off.", "The polarisation is averaged over about 0.1 eV, and is negative since it favours the minority spin.", "The magnetic order is undecided, since the lowest states are too close to rank with confidence. One of them has opposed spins and no net moment, and the values are for another.", "This is the lowest state found from 14 collinear starts. The list's distances and energies, per magnetic atom, are from rougher runs with fewer k-points, on the structure relaxed from parallel spins. With the two compared states relaxed and with the full k-points, the best other state lies 2.8 meV per magnetic atom higher. The list leaves out further states, from +21 up. The atoms that count as magnetic here are 2/3 of the O.", "The ground state's Fermi level lies about 0.4 eV below a gap of about 3.0 eV, with 2 holes between them for every 15 atoms. It is a half-metal, with its gap in the majority spin. The crystal's carriers and moments are those of holes in its anions' p bands. A functional without exact exchange spreads such holes too far, and so can a hybrid on the same symmetric structure. A real crystal would probably trap them, on single anions or in bonds between two, and not be a magnetic metal."]}}